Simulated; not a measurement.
{"formula": "AgGeSiP3", "space_group": "Cm", "property": "point defect", "of": {"defect": "Al on Ge's site"}, "method": {"name": "HSE06 supercell at one k-point, with the atoms held where r²SCAN left them after a search in PBEsol, and corrected for its size", "program": "VASP 6.6.1, with our DFT code for the band gap and the permittivities, and pydefect 0.10.1 for the correction", "known_error": "Only two deep acceptors' levels were checked, which were 0.06 and 0.13 eV deeper than measured; those tests had no host whose gap r²SCAN closes."}, "notes": ["Charges from +1 to −1 were calculated, in a supercell of 54 atoms whose images lie 11.3 Å apart. There, at one mean-value k-point, away from Γ, VASP relaxed eight defect structures with PBEsol, and then, with r²SCAN, the best at each charge that the defect held. A relaxation stops, often at its first step in the second functional, once it is predicted to gain under 4 meV more in the first or 8 meV in the second, and that gain is counted. One that runs out of steps may have up to 50 meV left. The size correction (after Kumagai and Oba) uses a static permittivity of 12.0 to 12.7 by axis, from our DFT code's perturbation theory with r²SCAN. That functional gives this crystal next to no gap, so the permittivity is a rough one, from a coarse k-mesh that avoids the points of high symmetry, and with the response to a field in HSE06.", "A shallow level's depth isn't the hybrid's own, since the model takes its mass and permittivity from the study in r²SCAN."], "caution": "Some of these results are doubtful; see the notes after them.", "structure": {"cell": {"a": 12.743, "b": 3.753, "c": 5.608, "beta": 115.89}, "sites": [["Ag", "2a", 0, 0, 0], ["Ge", "2a", 0.3336, 0, 0.3368], ["Si", "2a", 0.6635, 0, 0.665], ["P", "2a", 0.1735, 0, 0.9139], ["P", "2a", 0.5033, 0, 0.2928], ["P", "2a", 0.8218, 0, 0.5803]], "relaxed_in": "r²SCAN", "starting_structure": "a calculated one from the Open Quantum Materials Database"}, "values": {"host_band_gap_eV": 0.31, "stable_charges": [0, -1], "transition_levels": [{"charges": "0/-1", "above_valence_band_eV": 0.04, "below_conduction_band_eV": 0.27, "kind": "shallow acceptor"}]}, "ground_state": {"method": "r²SCAN", "program": "our DFT code", "energy_above_hull_meV_per_atom": 22, "magnetic_order": "none"}, "notes_on_the_results": {"notes": ["VASP then ran HSE06 on two of the defect's structures and on the perfect cell, with the atoms held. Those are the states that were stable in r²SCAN or might become so, and the hybrid hasn't tested any other charge. The valence-band top is the perfect cell's highest level, moved by r²SCAN's step from its k-point to the true top, and the gap of 0.3 eV is HSE06's by our DFT code.", "As the Fermi level rises through the gap, the defect's charge goes from 0 to −1. (0/−1) is shallow: no deeper state of its hole was found, and a hydrogen-like model with a calculated band mass of 0.51 free-electron masses binds it by roughly 0.045 eV. No positive state was found to be stable in the gap.", "Counting from the valence-band top, the study from r²SCAN's energies, in the same gap, has (0/−1) shallow, about 0.045 eV from the valence-band top by a hydrogen-like model.", "At a charge of −1, it has 4 P at 2.29 to 2.36 Å, where Ge had 4 P at 2.28 to 2.36 Å.", "With so narrow a gap in r²SCAN the bands are far from parabolic, so the band mass is rough, and so is a shallow level's depth. Only the nearest neighbours are listed, so longer bonds may be left out.", "In r²SCAN the crystal's bands meet or nearly do, so its step to the valence-band top is rough.", "The remaining notes are on the crystal's structure and ground state.", "The ground state's bands, in r²SCAN, touch or overlap only slightly, and that functional can close a real gap."]}, "run_times": {"this_property": ["Our DFT code, r²SCAN single point (6 atoms, 72 k-points): 7 s on 4 vCPUs (Intel Xeon Platinum 8375C).", "Our DFT code, HSE06 single point with band energies, 2 runs (6 atoms, 135 k-points): 49 s (bands at 5 k-points) and 71 s (bands at 4 k-points) on 16 vCPUs (AMD EPYC).", "Our DFT code, r²SCAN single point with band energies (6 atoms, 144 k-points, bands at 4 k-points): 8 s on 4 vCPUs (Intel Xeon 6975P-C).", "Our DFT code, r²SCAN DFPT permittivity and Born charges with their ground state (6 atoms, 72 k-points): 14 s on one H100 GPU.", "Our DFT code, HSE06 DFPT permittivity and Born charges with their ground state (6 atoms, 72 k-points): 8.4 min on 16 vCPUs (Intel Xeon 6975P-C).", "Our DFT code, r²SCAN DFPT Γ-point phonons with their ground state (6 atoms, 72 k-points): 19 min on 4 vCPUs (Intel Xeon Platinum 8259CL).", "pydefect, finite-size charge corrections, 8 runs: 3 s each on 4 vCPUs (AMD EPYC), summing to 24 s.", "Its runs, timed or not, include those on the perfect crystal, and the semilocal search for the defect's structures."]}}